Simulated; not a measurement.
{"formula": "Cu6Hg3Sb4S12", "space_group": "R3", "property": "Mössbauer parameters", "of": {"nucleus": "121Sb"}, "method": {"name": "r²SCAN", "program": "dft", "known_error": "In our tests its isomer shifts missed 16 measured ones by 0.5 mm/s on average, and its quadrupole couplings missed 83 measured ones of various elements, three of them Sb's, by 10% in the median."}, "notes": ["The parameters are for atoms at rest. Velocities are for the γ ray of 37.13 keV. The coupling is eQVzz, for the ground level's tabulated quadrupole moment Q of −543 mb (Stone, IAEA, INDC(NDS)-0833, 2021). A site's number counts its element's sites in the structure's order.", "The isomer shift is against InSb, from the density at the nucleus by a straight line that is fitted to the measured shifts of 16 sites. In our tests that line put InSb itself at +0.47 mm/s, and not at zero. How well it ranks similar crystals hasn't been tested.", "Spin–orbit coupling is left out, which can move the gradients at and beside Hg and Sb. In our tests it moved some heavy elements' by next to nothing, and Bi's in Bi₂Se₃ by over half.", "The remaining notes are on the crystal's structure and ground state.", "r²SCAN puts Cu's and Ag's filled d levels too high, so such a compound's gap is typically 0.6 to 1.1 eV too narrow, and can close."], "caution": "The crystal's structure or ground state is in some doubt; see the notes after the results.", "structure": {"cell": {"a": 14.076, "c": 9.511}, "sites": [["Cu", "9b", 0.0305, 0.4386, 0], ["Cu", "9b", 0.0512, 0.8931, 0.6725], ["Hg", "9b", 0.106, 0.7443, 0.0066], ["Sb", "3a", 0, 0, 0.3059], ["Sb", "9b", 0.1657, 0.049, 0.9954], ["S", "9b", 0.027, 0.4236, 0.759], ["S", "9b", 0.0623, 0.8864, 0.4304], ["S", "9b", 0.1047, 0.764, 0.7312], ["S", "9b", 0.1899, 0.0612, 0.7392]], "relaxed_in": "r²SCAN", "starting_structure": "a calculated one from the Materials Project"}, "values": {"sites": {"Sb1": {"isomer_shift_mm_per_s": -3.32, "quadrupole_coupling_mm_per_s": 9.78, "Vzz_1e21_V_per_m2": -22.3, "asymmetry": 0, "Vzz_axis": "along c"}, "Sb2": {"isomer_shift_mm_per_s": -3.42, "quadrupole_coupling_mm_per_s": 9.43, "Vzz_1e21_V_per_m2": -21.5, "asymmetry": 0.09, "Vzz_axis": "at 56° to its shortest bond (to S)"}}, "mean_isomer_shift_mm_per_s": -3.4}, "ground_state": {"method": "r²SCAN", "program": "dft", "energy_above_hull_meV_per_atom": 16, "magnetic_order": "none"}, "notes_on_the_results": {"notes": ["By Löwdin's projections, Sb1's valence shell holds 1.77 s and 2.61 p electrons, of which the p orbital along the axis of Vzz holds 1.03 electrons, and the two across it 0.79 each on average; Sb2's valence shell holds 1.77 s and 2.61 p electrons, of which the p orbital along the axis of Vzz holds 1.03 electrons, and the two across it 0.79 each on average. These counts move charge from anions to cations, so they compare only between sites with like neighbours, and to about 0.03 electron. In our tests such counts followed large changes of a gradient, but not always those of about 10%. In a few test crystals an s electron was worth about −19 mm/s of shift, and a p electron +1.", "The remaining notes are on the crystal's structure and ground state.", "The ground state's band edges weren't searched for again with spin–orbit coupling, so its gap with that may be too wide."]}, "run_times": {"this_property": ["r²SCAN single point with electric field gradients (25 atoms, 80 k-points): 24 s on 16 vCPUs (AMD EPYC).", "r²SCAN single point (25 atoms, 80 k-points): 38 s on 16 vCPUs (AMD EPYC).", "Together these used 17 vCPU-minutes."]}}